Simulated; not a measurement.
{"formula": "AgAl5Se8", "space_group": "P-42m", "property": "Seebeck coefficient against doping and temperature", "of": {"carriers": "electrons"}, "method": {"name": "Boltzmann equation at a constant relaxation time, on r²SCAN's bands with spin–orbit coupling and without rVV10", "program": "The DFT code and BoltzTraP2 26.3.1", "known_error": "In our only tests with gaps over 1 eV in r²SCAN, on three oxides and TiCoSb, whose gaps reach 2.2 eV, it fell short of all 14 measured coefficients, typically by a third. Our checks add no k-points between the lines that a note describes, so a value can occasionally be off by several times what they show, above all where many bands cross near an edge, as in a supercell."}, "notes": ["Each mass is that of one parabolic band with as many electrons and the same conductivity or Seebeck coefficient.", "The values without an axis are for grains of all orientations side by side.", "While one sign of carrier conducts, the coefficient depends on how the relaxation time changes with energy, and not on its length. The second set of values has scattering in proportion to the density of states, which in doped crystals missed measurements by more, nearly always falling short, and sometimes had the wrong sign.", "Doping only moves the Fermi level in the static crystal's bands, which is crude at 10²¹ per cm³. Phonon drag and polarons are left out, and whether the crystal can be so doped or so heated isn't calculated.", "The remaining notes are on the crystal's structure and ground state.", "r²SCAN+rVV10 puts Cu's and Ag's filled d levels too high, so such a compound's gap is typically 0.6 to 1.1 eV too narrow, and can close."], "values": {"net_doping_per_cm3": [1e+18, 1e+19, 1e+20, 1e+21], "seebeck_coefficient_microvolt_per_K": {"300 K": [-346, -186, -98, -41], "600 K": [-516, -328, -175, -77], "900 K": [-611, -415, -238, -110]}, "seebeck_coefficient_with_scattering_by_density_of_states_microvolt_per_K": {"300 K": [-255, -77, -36, -13], "600 K": [-377, -189, -66, -26], "900 K": [-465, -271, -113, -40]}, "seebeck_coefficient_by_axis_microvolt_per_K": {"a": {"300 K": [-359, -200, -98, -41], "600 K": [-524, -334, -173, -78], "900 K": [-612, -416, -236, -113]}, "c": {"300 K": [-304, -132, -101, -41], "600 K": [-482, -300, -190, -73], "900 K": [-606, -413, -249, -94]}}, "conductivity_over_relaxation_time_1e18_per_ohm_m_s": {"300 K": [0.093, 0.82, 6.0, 47], "600 K": [0.067, 0.65, 5.7, 47], "900 K": [0.057, 0.57, 5.3, 45]}, "conductivity_over_relaxation_time_by_axis_1e18_per_ohm_m_s": {"a": {"300 K": [0.1, 0.97, 8.0, 57], "600 K": [0.084, 0.82, 7.3, 57], "900 K": [0.072, 0.72, 6.8, 56]}, "c": {"300 K": [0.069, 0.51, 2.1, 27], "600 K": [0.035, 0.32, 2.4, 25], "900 K": [0.027, 0.27, 2.4, 23]}}, "undoped_seebeck_coefficient_microvolt_per_K": {"900 K": -399}, "undoped_seebeck_coefficient_with_scattering_by_density_of_states_microvolt_per_K": {"900 K": -916}, "undoped_seebeck_coefficient_by_axis_microvolt_per_K": {"a": {"900 K": -306}, "c": {"900 K": -1163}}, "undoped_conductivity_over_relaxation_time_1e18_per_ohm_m_s": {"900 K": 0.00012}, "undoped_conductivity_over_relaxation_time_by_axis_1e18_per_ohm_m_s": {"a": {"900 K": 0.00016}, "c": {"900 K": 3.9e-05}}, "undoped_carriers_of_each_sign_per_cm3": {"900 K": 1400000000000000.0}, "fermi_level_above_the_conduction_band_bottom_eV": {"300 K": [-0.03, 0.04, 0.15, 0.41], "600 K": [-0.15, -0.03, 0.12, 0.4], "900 K": [-0.31, -0.12, 0.07, 0.38]}, "conductivity_mass_in_electron_masses": {"300 K": [0.3, 0.34, 0.47, 0.6], "600 K": [0.42, 0.43, 0.5, 0.61], "900 K": [0.49, 0.5, 0.53, 0.62]}, "seebeck_mass_in_electron_masses": {"300 K": [0.32, 0.39, 0.76, 1.4], "600 K": [0.6, 0.64, 0.83, 1.3], "900 K": [0.83, 0.84, 0.95, 1.3]}, "highest_power_factor_over_relaxation_time_1e10_W_per_m_K2_s": {"300 K": 7.8, "600 K": 28, "900 K": 55}, "doping_at_that_power_factor_per_cm3": {"300 K": 1e+21, "600 K": 1e+21, "900 K": 1e+21}, "seebeck_coefficient_at_that_power_factor_microvolt_per_K": {"300 K": -41, "600 K": -77, "900 K": -110}, "with_a_coefficient_of_at_least_100_microvolt_per_K": {"highest_power_factor_over_relaxation_time_1e10_W_per_m_K2_s": {"300 K": 5.8, "600 K": 24}, "doping_at_that_power_factor_per_cm3": {"300 K": 9e+19, "600 K": 5e+20}, "seebeck_coefficient_at_that_power_factor_microvolt_per_K": {"300 K": -101, "600 K": -101}}, "gap_of_these_bands_eV": 1.82}, "structure": {"cell": {"a": 5.447, "c": 11.552}, "sites": [["Ag", "1a", 0, 0, 0], ["Al", "1b", 0.5, 0.5, 0.5], ["Al", "4m", 0, 0.5, 0.2562], ["Se", "4n", 0.2362, 0.2362, 0.3885], ["Se", "4n", 0.2689, 0.2689, 0.8611]], "relaxed_in": "r²SCAN+rVV10", "starting_structure": "a calculated one, made by putting other elements into a structure from the Materials Project or the Crystallography Open Database and relaxing it with the learned potential PET-OMat"}, "ground_state": {"method": "r²SCAN+rVV10", "program": "dft", "energy_above_hull_meV_per_atom": 14, "magnetic_order": "none"}, "notes_on_the_results": {"notes": ["The bands have a gap of 1.82 eV, against a gap of 1.82 eV without spin–orbit coupling.", "Within 0.3 eV of their bottom, the conduction bands have minima at Γ (one valley), at Γ (one valley, 0.10 eV higher) and at Γ (one valley, shared by 2 bands, 0.22 eV higher).", "The sums count the calculated bands' states within 1.2 eV of the band edges, with BoltzTraP2's limit on the Fermi function's argument (fd._FD_XMAX) set to 60. For the second set, our script finds the mean squared velocity at each energy in bins of 0.005 meV, on up to eight randomly shifted k-meshes.", "BoltzTraP2 interpolated the bands from 668 k-points that symmetry leaves distinct, and misses further points near the edges by about 1 meV. The crystal's lattice planes lie up to 11.6 Å apart, so each k-point near a band edge was put on a line of 16 across the zone, at right angles to those planes. As a check, the sums were repeated with lines of half as many, and with a Fourier series that is smoother from one line to the next, each time with other random shifts. That changes the given tables of Seebeck coefficients and conductivities by 2% or less, with a coefficient's size taken as at least 86 μV/K and at most 500.", "The undoped values hang on the gap, and the coefficient above all on the assumption that electrons and holes have the same relaxation time. At 900 K they hold only for a perfect crystal, since a real one's defects can outnumber so few carriers. At 300 and 600 K so few carriers cross the gap that they aren't given.", "The highest power factor is sought among the dopings of 10¹⁷ to 10²¹ per cm³ that give the coefficient the carriers' own sign, and leave the Fermi level within 0.5 eV of the gap. At 300, 600 and 900 K it is still rising at one of those limits. At 300 and 600 K its coefficient is under 100 μV/K in size, so the carriers' own conduction of heat would leave a poor thermoelectric."]}, "run_times": {"this_property": ["r²SCAN single point, 2 runs (14 atoms): 12 s (32 k-points) and 25 s (128 k-points) on 4 vCPUs (AMD EPYC).", "r²SCAN single point with band energies, 2 runs (14 atoms, 32 k-points): 16 s (bands at 12 k-points) and 23 s (bands at 26 k-points) on 4 vCPUs (AMD EPYC).", "r²SCAN+SOC single point with band energies, 3 runs (14 atoms, 32 k-points): from 12 s (bands at 24 k-points) to 2.9 min (bands at 175 k-points) on 16 vCPUs, summing to 5.4 min.", "r²SCAN+SOC single point with band energies, 2 runs (14 atoms, 32 k-points, bands at 204 k-points): 4.7 to 5.2 min each on 16 vCPUs (Intel Xeon).", "BoltzTraP2, band interpolation and Boltzmann transport, 3 runs (14 atoms, 22 bands): from 17 s (351 irreducible k-points) to 22 s (668 irreducible k-points) on 4 vCPUs (AMD EPYC), summing to 58 s.", "BoltzTraP2, band interpolation and search for valleys (14 atoms, 22 bands, 266 irreducible k-points): 2 s on 4 vCPUs (AMD EPYC).", "Together these used 4.2 vCPU-hours."]}}